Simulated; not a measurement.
{"formula": "Sc2NiRh", "space_group": "P4/mmm", "property": "Bader charges", "method": {"name": "r²SCAN, with Bader's analysis of the density", "program": "our DFT code", "known_error": "In our tests on over 100 crystals, our DFT code's and VASP's mean charges of an element differed by 0.01 e in the median, and by about 0.3 e at most, in perchlorates, where our DFT code's match a calculation with all the electrons."}, "notes": ["A Bader charge is not an oxidation state: in a salt it's usually smaller, and in an alloy it also counts how the atoms share the space.", "Our own script averages the atoms' charges, and gives any maximum of the density on a bond between two like atoms of a non-metal or metalloid to those atoms.", "Electrons between the atoms, as in an electride, count as an atom's unless the density has a maximum there."], "values": {"mean_charges_e": {"Sc": 1.53, "Ni": -1.3, "Rh": -1.76}, "mean_basin_volumes_Å3": {"Sc": 10.5, "Ni": 19.8, "Rh": 23.9}}, "structure": {"cell": {"a": 4.519, "c": 3.163}, "sites": [["Sc", "2e", 0, 0.5, 0.5], ["Ni", "1a", 0, 0, 0], ["Rh", "1c", 0.5, 0.5, 0]], "relaxed_in": "r²SCAN", "starting_structure": "a calculated one from the Alexandria database"}, "ground_state": {"method": "r²SCAN", "program": "our DFT code", "energy_above_hull_meV_per_atom": 19, "magnetic_order": "none"}, "run_times": {"this_property": ["Our DFT code, r²SCAN single point with Bader charges (4 atoms, 3,328 k-points): 34 s on 4 vCPUs (Intel Xeon)."]}}